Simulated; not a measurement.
{"formula": "K3SmGa3B12S12I", "space_group": "P6_322", "property": "the band gap in LAK, TASK, mTASK or HLE17, semilocal stand-ins for a hybrid", "method": {"name": "a meta-GGA made for gaps, starting from the crystal as relaxed in r²SCAN", "program": "VASP 6.6.1", "settings": {"functional": "mTASK"}, "run_in": "mTASK", "in_general": "Each meta-GGA is self-consistent on the ground state's structure and magnetic order, without spin–orbit coupling. Against measured gaps, our mean signed errors for s–p semiconductors and for insulators over 4.5 eV were: TASK +0.1 and −0.5 eV, mTASK +0.4 and +0.5, LAK −0.2 and −2.4, HLE17 −0.3 and −1.7, and r²SCAN −0.6 and −2.5. All were low for oxides with empty d shells, and TASK averaged −0.7 in oxides and fluorides. VASP gives the levels, and our own scripts find the band edges. Any check in GPAW calls Libxc through a wrapper of our own for LAK and HLE17, and makes some of its PAW files afresh.", "caveats": ["Our PAW files hold the 4f electrons of Sm in the core, as those of a trivalent ion, so its 4f moments and levels are left out unless a method treats that shell by name."]}, "structure": {"cell": {"a": 12.94, "c": 9.311}, "sites": [["K", "6g", 0.782, 0, 0], ["Sm", "2c", "1/3", "2/3", 0.25], ["Ga", "6g", 0.4601, 0, 0], ["B", "12i", 0.2047, 0.5365, 0.7842], ["B", "12i", 0.2527, 0.5889, 0.6064], ["S", "12i", 0.0671, 0.3936, 0.8212], ["S", "12i", 0.1589, 0.5072, 0.447], ["I", "2b", 0, 0, 0.25]], "relaxed_in": "r²SCAN", "starting_structure": "a measured one from the Crystallography Open Database"}, "values": {"band_gap_in_mTASK_in_eV": 3.65, "excess_of_the_least_direct_gap_over_the_band_gap_in_mTASK_in_eV": 0}, "notes_on_the_results": {"notes": ["Band gap in mTASK, by VASP, on the structure that r²SCAN gave: 3.65 eV, direct, at Γ.", "Band gap in r²SCAN itself, by our DFT code in the ground state: 2.78 eV, direct, at Γ."]}, "run_times": {"this_calculation": ["VASP, mTASK ground state and band-edge search (64 atoms, 12 k-points): 66 min on 16 vCPUs (AMD EPYC)."]}}